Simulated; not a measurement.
{"material": "amorphous Si₀.₇Mg₀.₃O₁.₇ on 4H-SiC", "family": "amorphous insulators on GaN and silicon carbide", "design": {"channel": "4H-SiC", "host": "Si", "guest": "Mg", "share": 0.3, "nitrogen": 0}, "what": "one cell of amorphous Si₀.₇Mg₀.₃O₁.₇", "formula": "Mg13O75Si31", "method": "Quenched from the melt with the learned potential PET-MAD, which also gave the vibrations, and relaxed with its cell in r²SCAN (our DFT code). The gap with vibrations is from one snapshot, so its difference from the gap at rest is noisy. A gap is at Γ. It passes over one filled level for every 20 anions, and up to as many empty ones that are spread over fewer than ten atoms. The optical permittivity is from r²SCAN in VASP.", "check_against_measurements": {"summary": "Barriers for holes were compared with 18 photoemission values from three groups, mostly of simple oxides on GaN. A change of insulator within one group's values was 0.63 eV off, against 1.03 eV for predicting no change, but among the metal oxides alone it was hardly better than predicting no change. Barriers for electrons failed the same check (1.6 eV off, no better than no change), and oxynitrides, the interface's own dipole and the other properties are unchecked.", "properties": {"barrier for holes": {"bar": "missed, with an error in a change of 0.63 eV, where 0.5 was allowed and predicting no change gives 1.03", "least_change_taken_as_resolved": "0.65 eV"}}, "failed": {"barrier for electrons": "an error in a change of 1.63 eV, against a bar of 0.50 and 1.60 for predicting no change"}}, "known_limit": "Against 12 measured cases on GaN and SiC, ten of this method's conduction edges were within about 0.8 eV, as often high as low. MgO's was about 3 eV too low, and that of an oxide of Al and Ti 1.5 eV too high. So a change in the barrier for electrons between insulators was no better than predicting none.", "caveats": ["By our own rule, a cell is partly crystallised if its cations' strongest Bragg peak is over half a perfect crystal's. Glassy ones have 0.15 to 0.4 of it, and some lie between.", "The hybrid's gaps of these glasses can miss those of real films by about 2 eV either way. Silica's is 9.9 eV against a measured 8.9 (Afanas'ev and Stesmans, 2000), and MgO's barriers on GaN are 2.3 eV for holes and 0.1 for electrons, against a measured 1.2 and 2.8 (Supardan and colleagues, 2019)."], "quench_ps": 14.1, "partly_crystallised": false, "density_g_cm3": 2.369, "optical_permittivity_zz": 2.257, "gap_ev": {"r2scan": 5.044, "hse06": 6.165, "dielectric_dependent_pbe0": 8.88, "dielectric_dependent_pbe0_with_vibrations": 8.524}, "cations": {"Mg": {"anions_around": 4.462, "median_bond_angstrom": 2.022}, "Si": {"anions_around": 4.0, "median_bond_angstrom": 1.618}}, "largest_force_left_ev_angstrom": 0.057, "structure_from_learned_potential": {"lattice_angstrom": [[11.889, 0.0, 0.0], [0.0, 11.889, 0.0], [0.0, 0.0, 11.889]], "sites_fractional": [["O", 0.9825, 0.6896, 0.7163], ["O", 0.1364, 0.1366, 0.1318], ["O", 0.1652, 0.872, 0.2808], ["O", 0.6964, 0.5055, 0.1721], ["Mg", 0.3345, 0.3643, 0.8106], ["O", 0.3966, 0.2771, 0.9378], ["Si", 0.2159, 0.915, 0.6252], ["O", 0.4018, 0.2256, 0.7095], ["Mg", 0.0697, 0.7384, 0.3592], ["O", 0.2797, 0.0545, 0.8791], ["O", 0.5145, 0.5658, 0.0681], ["O", 0.5062, 0.0088, 0.6436], ["Si", 0.6898, 0.544, 0.8213], ["O", 0.0942, 0.8867, 0.678], ["Si", 0.6321, 0.9771, 0.6851], ["O", 0.1851, 0.7298, 0.8007], ["Si", 0.8774, 0.427, 0.6778], ["Mg", 0.4533, 0.5707, 0.6701], ["Mg", 0.4963, 0.9682, 0.4795], ["Mg", 0.9819, 0.4578, 0.301], ["Si", 0.6918, 0.0902, 0.9166], ["O", 0.6656, 0.6536, 0.3416], ["Si", 0.1941, 0.1679, 0.5263], ["Si", 0.1165, 0.6243, 0.147], ["O", 0.9724, 0.0412, 0.9334], ["Si", 0.4351, 0.9626, 0.1751], ["Si", 0.0774, 0.2553, 0.1074], ["O", 0.9643, 0.0514, 0.2819], ["Mg", 0.7561, 0.5683, 0.4637], ["O", 0.187, 0.2883, 0.8082], ["O", 0.4459, 0.0618, 0.2725], ["Si", 0.5096, 0.2613, 0.0069], ["O", 0.7949, 0.7065, 0.1582], ["O", 0.6554, 0.0067, 0.8154], ["O", 0.5107, 0.3331, 0.5357], ["O", 0.2396, 0.0483, 0.5959], ["Si", 0.6963, 0.7193, 0.6471], ["Mg", 0.4479, 0.5061, 0.2119], ["O", 0.4023, 0.6816, 0.7936], ["O", 0.5573, 0.5188, 0.8018], ["O", 0.0102, 0.6985, 0.1051], ["O", 0.2839, 0.706, 0.355], ["Si", 0.0131, 0.9218, 0.9756], ["Si", 0.9347, 0.6655, 0.5917], ["O", 0.8354, 0.9625, 0.4363], ["O", 0.7855, 0.4583, 0.7721], ["O", 0.0847, 0.5898, 0.2741], ["O", 0.7903, 0.1774, 0.4453], ["O", 0.5814, 0.1611, 0.9486], ["O", 0.6221, 0.6278, 0.5757], ["O", 0.3466, 0.0032, 0.08], ["Si", 0.5611, 0.3724, 0.4167], ["Si", 0.0649, 0.7837, 0.7671], ["O", 0.0046, 0.3995, 0.7167], ["O", 0.031, 0.3172, 0.2186], ["O", 0.5081, 0.4866, 0.3656], ["O", 0.6232, 0.0342, 0.4185], ["O", 0.3625, 0.4297, 0.6612], ["O", 0.1452, 0.9268, 0.0134], ["O", 0.8515, 0.5566, 0.3218], ["Si", 0.5298, 0.1706, 0.2413], ["Si", 0.2426, 0.4483, 0.0454], ["O", 0.022, 0.6921, 0.4988], ["O", 0.823, 0.3241, 0.6077], ["Si", 0.878, 0.9516, 0.3081], ["O", 0.9758, 0.2455, 0.0126], ["Mg", 0.248, 0.2031, 0.9441], ["O", 0.456, 0.8173, 0.4447], ["O", 0.315, 0.8863, 0.7179], ["O", 0.652, 0.1269, 0.1996], ["O", 0.1381, 0.1355, 0.4074], ["O", 0.5611, 0.9372, 0.133], ["O", 0.1297, 0.5271, 0.0559], ["O", 0.7295, 0.0412, 0.614], ["O", 0.9211, 0.3419, 0.4076], ["O", 0.7214, 0.6677, 0.77], ["Si", 0.3938, 0.3093, 0.6042], ["Si", 0.3411, 0.7501, 0.4736], ["Si", 0.8089, 0.3086, 0.4737], ["Si", 0.9317, 0.1675, 0.91], ["O", 0.4697, 0.2259, 0.1331], ["O", 0.3126, 0.4552, 0.1583], ["Mg", 0.5321, 0.6523, 0.4367], ["Si", 0.68, 0.0041, 0.1468], ["O", 0.2291, 0.7051, 0.1445], ["Mg", 0.441, 0.5773, 0.9185], ["O", 0.5953, 0.3675, 0.023], ["Mg", 0.3767, 0.0685, 0.7348], ["O", 0.9857, 0.1988, 0.7905], ["O", 0.3081, 0.482, 0.9302], ["O", 0.5431, 0.2665, 0.3336], ["Mg", 0.1291, 0.0336, 0.259], ["Si", 0.7512, 0.6088, 0.2463], ["O", 0.3862, 0.6426, 0.5384], ["Si", 0.911, 0.7762, 0.1519], ["O", 0.7306, 0.0138, 0.0222], ["O", 0.1804, 0.3224, 0.0388], ["Si", 0.631, 0.4964, 0.0528], ["O", 0.7001, 0.3924, 0.4384], ["O", 0.3044, 0.2488, 0.5145], ["O", 0.0011, 0.8332, 0.8741], ["O", 0.332, 0.8414, 0.9293], ["Si", 0.0764, 0.2814, 0.7326], ["O", 0.7967, 0.1725, 0.8911], ["O", 0.3849, 0.8467, 0.2219], ["O", 0.6424, 0.8421, 0.6605], ["Si", 0.2733, 0.9571, 0.9734], ["O", 0.2423, 0.8342, 0.5202], ["Si", 0.7399, 0.053, 0.4782], ["Mg", 0.9943, 0.2065, 0.3435], ["O", 0.7113, 0.5465, 0.956], ["O", 0.1034, 0.2291, 0.6077], ["O", 0.7683, 0.9425, 0.2272], ["Si", 0.2656, 0.7881, 0.2458], ["O", 0.9362, 0.8247, 0.2829], ["O", 0.8841, 0.5333, 0.5866], ["O", 0.8124, 0.7281, 0.5717], ["O", 0.9249, 0.8857, 0.073], ["Si", 0.3125, 0.7787, 0.8093]]}, "structure_after_r2scan": {"lattice_angstrom": [[11.802, -0.12, -0.021], [-0.12, 11.732, -0.099], [-0.021, -0.099, 12.082]], "sites_fractional": [["O", 0.9748, 0.6908, 0.711], ["O", 0.1401, 0.1375, 0.1346], ["O", 0.1627, 0.8778, 0.288], ["O", 0.7005, 0.5022, 0.1617], ["Mg", 0.3377, 0.3631, 0.8154], ["O", 0.4013, 0.2767, 0.9451], ["Si", 0.2127, 0.912, 0.6266], ["O", 0.4061, 0.2266, 0.7142], ["Mg", 0.0679, 0.7388, 0.3587], ["O", 0.2808, 0.0536, 0.8804], ["O", 0.5188, 0.5536, 0.0593], ["O", 0.5084, 0.0094, 0.6524], ["Si", 0.6939, 0.5486, 0.816], ["O", 0.0905, 0.8889, 0.6821], ["Si", 0.6365, 0.98, 0.6879], ["O", 0.1801, 0.7268, 0.7947], ["Si", 0.8798, 0.4262, 0.6762], ["Mg", 0.4529, 0.5713, 0.6655], ["Mg", 0.4997, 0.9521, 0.4975], ["Mg", 0.9795, 0.46, 0.2997], ["Si", 0.691, 0.0858, 0.9244], ["O", 0.6596, 0.6484, 0.3362], ["Si", 0.1929, 0.1665, 0.532], ["Si", 0.1137, 0.628, 0.1443], ["O", 0.9719, 0.0411, 0.9312], ["Si", 0.4348, 0.9655, 0.1731], ["Si", 0.081, 0.2566, 0.1114], ["O", 0.9653, 0.0557, 0.285], ["Mg", 0.7537, 0.57, 0.4574], ["O", 0.187, 0.286, 0.813], ["O", 0.4428, 0.0803, 0.2515], ["Si", 0.5205, 0.2682, 0.0053], ["O", 0.7889, 0.7097, 0.1586], ["O", 0.6601, 0.0064, 0.8173], ["O", 0.5108, 0.3403, 0.5422], ["O", 0.2379, 0.0451, 0.5943], ["Si", 0.6937, 0.7187, 0.6388], ["Mg", 0.4617, 0.4696, 0.1991], ["O", 0.4009, 0.6809, 0.7873], ["O", 0.5599, 0.5218, 0.7985], ["O", 0.0037, 0.6968, 0.1039], ["O", 0.2728, 0.706, 0.3545], ["Si", 0.0105, 0.921, 0.9747], ["Si", 0.9327, 0.6639, 0.5865], ["O", 0.8367, 0.9625, 0.4375], ["O", 0.7879, 0.4596, 0.769], ["O", 0.0817, 0.5918, 0.2685], ["O", 0.782, 0.1767, 0.443], ["O", 0.5774, 0.1502, 0.9633], ["O", 0.6133, 0.6271, 0.5701], ["O", 0.3497, 0.9974, 0.0746], ["Si", 0.5621, 0.3692, 0.4229], ["Si", 0.0596, 0.7834, 0.7666], ["O", 0.0079, 0.4018, 0.7164], ["O", 0.0351, 0.3194, 0.2215], ["O", 0.508, 0.4749, 0.3604], ["O", 0.6195, 0.0194, 0.4236], ["O", 0.36, 0.4299, 0.6691], ["O", 0.1439, 0.9258, 0.01], ["O", 0.8487, 0.5585, 0.318], ["Si", 0.537, 0.1829, 0.237], ["Si", 0.2434, 0.4548, 0.0451], ["O", 0.0211, 0.6915, 0.4961], ["O", 0.8271, 0.3181, 0.6075], ["Si", 0.8784, 0.9538, 0.3104], ["O", 0.9778, 0.2454, 0.0187], ["Mg", 0.2481, 0.2027, 0.9478], ["O", 0.4498, 0.8071, 0.4488], ["O", 0.3135, 0.8863, 0.7175], ["O", 0.6546, 0.1302, 0.1941], ["O", 0.1382, 0.1391, 0.4122], ["O", 0.5611, 0.9315, 0.1387], ["O", 0.1296, 0.5322, 0.051], ["O", 0.7318, 0.0455, 0.6146], ["O", 0.9202, 0.344, 0.4082], ["O", 0.7242, 0.6709, 0.7591], ["Si", 0.3948, 0.3106, 0.6113], ["Si", 0.332, 0.7398, 0.4742], ["Si", 0.8089, 0.3079, 0.4753], ["Si", 0.9309, 0.1693, 0.9152], ["O", 0.4963, 0.2726, 0.1422], ["O", 0.3113, 0.4685, 0.1574], ["Mg", 0.5233, 0.6431, 0.4287], ["Si", 0.6805, 0.0021, 0.148], ["O", 0.224, 0.7161, 0.145], ["Mg", 0.4448, 0.5806, 0.9141], ["O", 0.6172, 0.3678, 0.9938], ["Mg", 0.3787, 0.0678, 0.7408], ["O", 0.9793, 0.2046, 0.7967], ["O", 0.3103, 0.4834, 0.9313], ["O", 0.5511, 0.2545, 0.3487], ["Mg", 0.1312, 0.039, 0.264], ["Si", 0.748, 0.608, 0.2426], ["O", 0.3751, 0.6284, 0.5322], ["Si", 0.9084, 0.7781, 0.1517], ["O", 0.7293, 0.0051, 0.0241], ["O", 0.1831, 0.3245, 0.0418], ["Si", 0.6413, 0.4984, 0.0397], ["O", 0.7014, 0.3946, 0.4449], ["O", 0.3049, 0.2486, 0.523], ["O", 0.9963, 0.8294, 0.8744], ["O", 0.3298, 0.8371, 0.9246], ["Si", 0.0755, 0.2815, 0.7372], ["O", 0.7941, 0.1745, 0.9038], ["O", 0.3818, 0.857, 0.2337], ["O", 0.6441, 0.8444, 0.6538], ["Si", 0.2729, 0.9537, 0.9704], ["O", 0.2363, 0.8246, 0.5264], ["Si", 0.7375, 0.0495, 0.4795], ["Mg", 0.9988, 0.2116, 0.3459], ["O", 0.7185, 0.5617, 0.9485], ["O", 0.1018, 0.2238, 0.6153], ["O", 0.7685, 0.9459, 0.2297], ["Si", 0.2619, 0.7934, 0.251], ["O", 0.9352, 0.8264, 0.2814], ["O", 0.8839, 0.5293, 0.5832], ["O", 0.8087, 0.7227, 0.5611], ["O", 0.9247, 0.8875, 0.0735], ["Si", 0.3094, 0.7762, 0.8046]]}, "run_times": ["r²SCAN and HSE06 on the channel's crystal in our DFT code (8 atoms): 8 s on 16 vCPUs (Intel Xeon).", "melt, quench and vibrations of the glass with PET-MAD, 6 runs (119 atoms): 2,478 to 2,575 s each on 4 vCPUs (AMD EPYC).", "r²SCAN relaxation of the glass in our DFT code, 6 runs (119 atoms): 84 to 289 s each on 16 vCPUs (AMD EPYC).", "levels of the glass in our DFT code, once with HSE06 and twice with dielectric-dependent PBE0, 6 runs (119 atoms): 257 to 471 s each on 16 vCPUs (AMD EPYC, Intel Xeon).", "melt and quench of the insulator on the channel with PET-MAD, 10 runs (288 atoms): 910 to 1,775 s each on 16 vCPUs (AMD EPYC, Intel Xeon).", "r²SCAN relaxation of the stack in our DFT code, 10 runs (384 atoms): 166 to 439 s each on 16 vCPUs (AMD EPYC, Intel Xeon)."]}